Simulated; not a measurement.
{"material": "Rh(001) on TiO₂-ended BaTiO₃(001) (cubic perovskite structure)", "family": "metal films on oxides and halides", "design": {"metal": "Rh(001)", "substrate": "BaTiO3(001):TiO2"}, "interface": "Rh(001) on TiO₂-ended BaTiO₃(001) (cubic perovskite structure)", "metal_structure": "fcc", "model": "A clean film on a clean face, at 0 K. It is strained to a common cell with at least six of its atoms to a layer, and never to a smaller one or a multiple of that, even where the two lattices match, so it usually meets the face at many different sites. The work of adhesion is the work to part them, or twice the metal's surface energy if that is less. The contact angle follows from it by the Young–Dupré equation.", "method": "r²SCAN+rVV10 with PAW at 450 eV, in the DFT code. The learned potential PET-MAD searched for the face's reconstruction and the film's placing, and DFT relaxed the lowest that it found, with the ceramic's lower half held and the film's outer layers rigid. There is no dipole correction. Each material's crystal and surface energy, and an insulator's band edges, were calculated once beforehand, and aren't among this design's timed runs.", "check_against_measurements": {"summary": "The work of adhesion was compared with published wetting, mostly read at second hand (Harding 1970, Ogino 1973, Li 1992, Gladkikh 2015, and others). Nearly all is of liquid drops, whose works were divided by 0.78, the median ratio of the liquids' measured tensions to the calculated surface energies. On 46 pairs, changes were 0.73 J/m² off, against 0.84 for predicting none, but changes of substrate alone were no better than predicting none, and Fe, Co and Ni on silica came out about 1 J/m² too low. So the least change is supported only for a change of metal. A single contact angle, fitted to all pairs, does better, at 0.60. Pairs that reacted in the laboratory were left out, though some are allowed here, such as Ti on MgO. The angle was not scored, and the height and the barrier are unchecked. Three pairs that were found later, on Y₂O₃ and BaTiO₃, were missed by 0.4 to 0.6 J/m², and leave those figures nearly as they are. Only 16 of the listed crystals were compared, so the rest are unchecked, as are films of Sb, Bi and compounds.", "properties": {"work of adhesion": {"bar": "missed, with an error in a change of 0.73 J/m² where at most 0.45 was allowed, and 73% of signs right where 80% were needed", "least_change_taken_as_resolved": "0.8 J/m²"}}, "failed": {"a work of adhesion's change between two substrates": "an error in a change of 0.68 J/m², against a bar of 0.45 and 0.60 for predicting no change"}}, "warnings": ["A barrier below about 1 eV may be no barrier at all, since r²SCAN's Fermi level stops near its own conduction edge, which lies up to 0.8 eV below HSE06's.", "There is no Hubbard U, and no spin unless the metal is a magnet, so electrons that pass to the oxide's cations are poorly described."], "caution": "Some of these results are doubtful; see the notes after them.", "work_of_adhesion_J_per_m2": 1.98, "work_to_part_J_per_m2": 1.98, "work_to_part_before_sides_relax_J_per_m2": 2.4, "work_to_part_by_PET_MAD_J_per_m2": 1.17, "given_back_as_sides_relax_J_per_m2": {"film": 0.14, "ceramic": 0.28}, "contact_angle_degrees": 111, "metal_surface_energy_J_per_m2": 3.08, "ceramic_surface_energy_mean_of_both_faces_J_per_m2": 1.28, "first_layer_above_highest_ceramic_atom_angstrom": 1.86, "first_layer_to_nearest_ceramic_atom": {"Rh–Ba": {"least_angstrom": 4.16, "mean_angstrom": 4.44, "film_atoms": 9, "film_atoms_near_the_least": 7, "near_means_within_angstrom": 0.35}, "Rh–O": {"least_angstrom": 2.09, "mean_angstrom": 2.3, "film_atoms": 9, "film_atoms_near_the_least": 8, "near_means_within_angstrom": 0.35}, "Rh–Ti": {"least_angstrom": 2.39, "mean_angstrom": 2.68, "film_atoms": 9, "film_atoms_near_the_least": 7, "near_means_within_angstrom": 0.35}}, "in_the_top_angstrom_of_a_cell_of_the_bare_face": "2 O and 1 Ti", "area_angstrom2": 63.4, "film_principal_strains": [-0.0089, -0.0089], "angle_as_laid_between_film_shortest_in_plane_bond_and_face_shortest_repeat_degrees": 0.0, "k_mesh": [3, 3, 1], "electron_barrier_with_HSE06_edges_eV": 0.39, "ceramic_HSE06_gap_on_its_mesh_eV": 3.25, "barrier_range_over_the_middle_atoms_eV": 0.44, "barrier_definition": "The bulk's HSE06 conduction edge, lined up on the electrostatic potential at the slab's middle atoms, less the slab's r²SCAN+rVV10 Fermi level. The range is the span of those atoms' line-ups. That span is between single sites of a thin, relaxed slab, and isn't the mean's error. In 173 test designs the innermost atoms alone moved the mean by at most about 0.25 eV.", "bulk_HSE06_and_r2SCAN_edges_seconds_on_16_CPUs": 14, "structure_relaxed_by_PET_MAD": {"cell_angstrom": [[7.965, 0.0, 0.0], [0.0, 7.965, 0.0], [0.0, 0.0, 28.856]], "elements": ["Ba", "Ba", "Ba", "Ba", "O", "O", "O", "O", "Ti", "Ti", "Ti", "Ti", "O", "O", "O", "O", "O", "O", "O", "O", "Ba", "Ba", "Ba", "Ba", "O", "O", "O", "O", "Ti", "Ti", "Ti", "Ti", "O", "O", "O", "O", "O", "O", "O", "O", "Ba", "Ba", "Ba", "Ba", "O", "O", "O", "O", "Ti", "Ti", "Ti", "Ti", "O", "O", "O", "O", "O", "O", "O", "O", "Rh", "Rh", "Rh", "Rh", "Rh", "Rh", "Rh", "Rh", "Rh", "Rh", "Rh", "Rh", "Rh", "Rh", "Rh", "Rh", "Rh", "Rh", "Rh", "Rh", "Rh", "Rh", "Rh", "Rh", "Rh", "Rh", "Rh", "Rh", "Rh", "Rh", "Rh", "Rh", "Rh", "Rh", "Rh", "Rh"], "positions_angstrom": [[0.006, 0.007, 5.522], [0.006, 3.989, 5.522], [3.989, 0.007, 5.522], [3.989, 3.989, 5.522], [1.987, 1.987, 5.5], [1.987, 5.97, 5.5], [5.97, 1.987, 5.5], [5.97, 5.97, 5.5], [2.004, 2.006, 7.386], [2.004, 5.988, 7.386], [5.987, 2.006, 7.386], [5.987, 5.988, 7.386], [7.957, 1.987, 7.413], [7.957, 5.969, 7.413], [3.975, 1.987, 7.413], [3.975, 5.969, 7.413], [1.987, 7.957, 7.413], [1.987, 3.974, 7.413], [5.97, 7.957, 7.413], [5.97, 3.974, 7.413], [0.0, 0.0, 9.457], [0.0, 3.982, 9.457], [3.982, 0.0, 9.457], [3.982, 3.982, 9.457], [1.991, 1.991, 9.457], [1.991, 5.974, 9.457], [5.974, 1.991, 9.457], [5.974, 5.974, 9.457], [1.928, 1.915, 11.401], [1.924, 5.925, 11.407], [5.923, 1.924, 11.401], [5.921, 5.923, 11.39], [0.045, 2.01, 11.45], [0.04, 6.011, 11.467], [4.034, 2.009, 11.466], [4.041, 6.008, 11.461], [2.017, 0.049, 11.432], [2.013, 4.041, 11.479], [6.006, 0.04, 11.475], [6.004, 4.036, 11.45], [-0.013, 7.948, 13.518], [-0.023, 3.966, 13.458], [3.977, 7.946, 13.491], [3.997, 3.977, 13.413], [1.98, 1.935, 13.473], [2.008, 6.09, 13.456], [6.025, 2.01, 13.474], [5.988, 5.978, 13.538], [1.981, 1.986, 15.387], [2.001, 5.823, 15.378], [5.882, 1.994, 15.405], [5.958, 5.927, 15.478], [8.04, 2.143, 15.575], [8.013, 5.972, 15.558], [4.006, 2.093, 15.412], [3.984, 5.971, 15.559], [2.065, 0.113, 15.703], [2.041, 4.024, 15.224], [5.995, 0.039, 15.537], [5.984, 3.985, 15.575], [11.226, 8.353, 17.645], [11.335, 5.74, 17.594], [11.247, 11.029, 17.573], [8.587, 8.342, 17.702], [8.543, 5.732, 17.587], [8.556, 10.99, 17.542], [13.9, 8.413, 17.578], [13.918, 5.797, 17.915], [13.902, 11.199, 17.623], [12.562, 9.749, 19.463], [12.552, 7.128, 19.6], [12.554, 4.425, 19.616], [9.913, 9.722, 19.55], [9.92, 7.032, 19.532], [9.923, 4.369, 19.394], [7.249, 9.744, 19.498], [7.287, 7.116, 19.615], [7.305, 4.419, 19.609], [11.248, 8.414, 21.462], [11.248, 5.759, 21.462], [11.248, 11.069, 21.462], [8.593, 8.414, 21.462], [8.593, 5.759, 21.462], [8.593, 11.069, 21.462], [13.903, 8.414, 21.462], [13.903, 5.759, 21.462], [13.903, 11.069, 21.462], [12.576, 9.741, 23.356], [12.576, 7.086, 23.356], [12.576, 4.432, 23.356], [9.921, 9.741, 23.356], [9.921, 7.086, 23.356], [9.921, 4.432, 23.356], [7.266, 9.741, 23.356], [7.266, 7.086, 23.356], [7.266, 4.432, 23.356]]}, "structure_relaxed_by_DFT": {"cell_angstrom": [[7.965, 0.0, 0.0], [0.0, 7.965, 0.0], [0.0, 0.0, 28.856]], "elements": ["Ba", "Ba", "Ba", "Ba", "O", "O", "O", "O", "Ti", "Ti", "Ti", "Ti", "O", "O", "O", "O", "O", "O", "O", "O", "Ba", "Ba", "Ba", "Ba", "O", "O", "O", "O", "Ti", "Ti", "Ti", "Ti", "O", "O", "O", "O", "O", "O", "O", "O", "Ba", "Ba", "Ba", "Ba", "O", "O", "O", "O", "Ti", "Ti", "Ti", "Ti", "O", "O", "O", "O", "O", "O", "O", "O", "Rh", "Rh", "Rh", "Rh", "Rh", "Rh", "Rh", "Rh", "Rh", "Rh", "Rh", "Rh", "Rh", "Rh", "Rh", "Rh", "Rh", "Rh", "Rh", "Rh", "Rh", "Rh", "Rh", "Rh", "Rh", "Rh", "Rh", "Rh", "Rh", "Rh", "Rh", "Rh", "Rh", "Rh", "Rh", "Rh"], "positions_angstrom": [[0.006, 0.007, 5.522], [0.006, 3.989, 5.522], [3.989, 0.007, 5.522], [3.989, 3.989, 5.522], [1.987, 1.987, 5.5], [1.987, 5.97, 5.5], [5.97, 1.987, 5.5], [5.97, 5.97, 5.5], [2.004, 2.006, 7.386], [2.004, 5.988, 7.386], [5.987, 2.006, 7.386], [5.987, 5.988, 7.386], [7.957, 1.987, 7.413], [7.957, 5.969, 7.413], [3.975, 1.987, 7.413], [3.975, 5.969, 7.413], [1.987, 7.957, 7.413], [1.987, 3.974, 7.413], [5.97, 7.957, 7.413], [5.97, 3.974, 7.413], [0.0, 0.0, 9.457], [0.0, 3.982, 9.457], [3.982, 0.0, 9.457], [3.982, 3.982, 9.457], [1.991, 1.991, 9.457], [1.991, 5.974, 9.457], [5.974, 1.991, 9.457], [5.974, 5.974, 9.457], [1.934, 1.925, 11.404], [1.934, 5.927, 11.41], [5.92, 1.936, 11.402], [5.92, 5.923, 11.408], [0.04, 2.012, 11.444], [0.035, 6.008, 11.446], [4.023, 2.011, 11.451], [4.026, 6.006, 11.444], [2.013, 0.049, 11.418], [2.01, 4.032, 11.472], [5.997, 0.042, 11.458], [5.995, 4.026, 11.429], [-0.012, 7.956, 13.482], [-0.03, 3.977, 13.443], [3.976, 7.955, 13.474], [3.996, 3.981, 13.433], [1.99, 1.93, 13.455], [2.002, 6.094, 13.419], [5.995, 2.016, 13.441], [5.982, 5.969, 13.466], [1.987, 2.008, 15.376], [1.991, 5.853, 15.349], [5.943, 2.0, 15.379], [5.966, 5.96, 15.449], [7.999, 2.116, 15.513], [7.989, 5.982, 15.478], [3.969, 2.103, 15.458], [3.966, 5.984, 15.481], [2.003, 0.1, 15.692], [2.004, 4.021, 15.206], [5.977, 0.033, 15.445], [5.972, 3.983, 15.514], [11.258, 8.341, 17.559], [11.306, 5.717, 17.512], [11.269, 11.02, 17.488], [8.599, 8.333, 17.576], [8.569, 5.71, 17.508], [8.578, 11.006, 17.478], [13.914, 8.392, 17.501], [13.919, 5.762, 17.831], [13.914, 11.137, 17.558], [12.574, 9.73, 19.406], [12.566, 7.099, 19.51], [12.563, 4.401, 19.529], [9.93, 9.708, 19.471], [9.933, 7.036, 19.445], [9.936, 4.356, 19.357], [7.281, 9.724, 19.42], [7.301, 7.094, 19.514], [7.31, 4.397, 19.524], [11.261, 8.395, 21.371], [11.261, 5.74, 21.371], [11.261, 11.05, 21.371], [8.606, 8.395, 21.371], [8.606, 5.74, 21.371], [8.606, 11.05, 21.371], [13.916, 8.395, 21.371], [13.916, 5.74, 21.371], [13.916, 11.05, 21.371], [12.588, 9.722, 23.265], [12.588, 7.067, 23.265], [12.588, 4.412, 23.265], [9.933, 9.722, 23.265], [9.933, 7.067, 23.265], [9.933, 4.412, 23.265], [7.278, 9.722, 23.265], [7.278, 7.067, 23.265], [7.278, 4.412, 23.265]]}, "notes_on_the_results": {"warnings": ["The ceramic's top, from which the height is taken, is at its highest O, and 0.25 Å above the bare face's. Of the atoms in its outer 1 Å, 1 of 8 O has risen by 0.25 Å, 1 of 4 Ti has risen by 0.13 Å and 1 of 8 O has sunk by 0.24 Å. The rest have kept their heights within 0.1 Å."]}, "run_times": ["search of a film's placings with PET-MAD (96 atoms): 109 s on 16 vCPUs (AMD EPYC).", "r²SCAN+rVV10 relaxation of a slab, 5 runs (36 to 96 atoms): 26 to 273 s each on 16 vCPUs (AMD EPYC, Intel Xeon).", "r²SCAN+rVV10 levels of a slab (96 atoms): 58 s on 16 vCPUs (AMD EPYC)."]}